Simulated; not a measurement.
{"step": "CH3CH2CH2CH* → CH3CH2CH2C* + H*", "face": "Ru(10-11)", "about": "Part of a network of reactions for the thermal atomic layer deposition of Ru on itself. The slab was cut from the crystal at rev-vdW-DF2's lattice (a = 2.711, c = 4.276 Å), and is 6.5 Å thick, with its lowest 50% of atoms held. In rev-vdW-DF2 its surface energy is 10% above that of the lowest face that was tried, (0001). In rev-vdW-DF2's tests of this slab with Cl, CO and an adatom, a finer k-mesh than the energies' moved an energy of adsorption by up to 0.02 eV (1.0%), a wider cell (where the site was the same) by 0.008 eV (0.4%), and more held layers by 0.09 eV (4.8%), where the percentages are of those energies' mean size.", "method": "Plane-wave PAW DFT in our DFT code. rev-vdW-DF2 made the structures and vibrations, from starts that learned potentials proposed, and r²SCAN+rVV10, optB88-vdW and RPBE are single points on those structures. optB88-vdW is close kin to rev-vdW-DF2, so their agreement shows little, and RPBE has no dispersion, so it binds large fragments too weakly. A star marks what is adsorbed. Each fragment is alone in its cell on a clean face, where a film that grows is crowded and rough. Energies are electronic, with no zero-point energy unless they say so. The slab is Ru56, with its lowest 28 atoms held, in a cell of 0.93 nm² by 25 Å, with a dipole correction. Its k-mesh is 2×2 shifted for structures and 3×3 for energies, which are extrapolated from a Gaussian smearing of 0.2 eV. Each energy had a search for lower electronic states. rev-vdW-DF2's also tested for a magnet, and the other methods have spin only where it found one. Wavenumbers are with the slab held still, so by the reduced mass the stretch of a bond to one of its atoms is too low, by up to about half where that atom is much the lighter. Reactants and products are each at their lowest found, and apart, from runs that aren't among those timed here. Atoms count as bonded within 1.22 times the sum of their covalent radii plus 0.1 Å, and hollows of different stacking aren't told apart.", "search": "The learned potential PET-MAD began 18 scans and 40 guesses with the bonds half made, and refined the lowest, which it also tried at 24 other places. Another learned potential climbed from 32 copies of the lowest tops. DFT tried 4 of the lowest paths, and a lower one may exist. Moves between sites and conformers are taken to be faster than the step. One calculator jumped between all these structures, which is the likely cause of any warning on its trajectory's energy.", "known_errors": ["Against 15 barriers of small molecules on Ru, Rh, Ir and NiAl, derived from measurements (three are those of functionals that match molecular beams, one of them RPBE), the mean absolute error was 0.41 eV (46% of the mean size) in rev-vdW-DF2, 0.50 (55%) in r²SCAN+rVV10, 0.35 (39%) in optB88-vdW and 0.16 (18%) in RPBE. On average rev-vdW-DF2 put the 7 from the gas 0.56 eV (77%) too low, the 5 splittings on the surface 0.29 eV (31%) too low and the 3 recombinations 0.28 eV (22%) too high. In rev-vdW-DF2, 29 differences between them of over 0.2 eV (0.87 on average) were 58% off, and 86% had the right sign. So rev-vdW-DF2 missed our pass mark (0.2 eV and 25%, with differences under 50% off and 85% right in sign). RPBE met it. Trends between faces are barely tested. No measured case had a halogen, a precursor or a large ligand, or was on Mo or a silicide.", "A random 162 steps were searched again on PET-MAD alone, about three times as hard and from another seed. In rev-vdW-DF2 its top was over 0.1 eV lower (about 14% of a typical barrier) in 24, and that much higher in 11. Only 10 of the lower ones were converged saddles that lead to the products, and those were at most 0.5 eV lower.", "As a test of the program alone, VASP made r²SCAN+rVV10 single points on the same structures for 1099 steps of smaller fragments without spin. Its barriers differed from our DFT code's by a mean 0.004 eV (0.6% of their mean size), and by at most 0.03."], "outcome": "The top is a saddle that was converged on DFT's forces, with a negative curvature along its mode. DFT relaxations from its two sides gave the structures before and after it. Those could stop at 0.05 eV/Å, so either may be a shelf and no true minimum.", "top_above_the_reactants_eV": {"rev-vdW-DF2": 0.17, "r²SCAN+rVV10": 0.16, "optB88-vdW": 0.22, "RPBE": 0.36, "range": "0.20 eV, 88% of their mean size (0.06 eV without RPBE)"}, "reaction_energy_eV": {"rev-vdW-DF2": -0.96, "r²SCAN+rVV10": -1.08, "optB88-vdW": -0.89, "RPBE": -0.73, "range": "0.35 eV, 38% of their mean size (0.19 eV without RPBE)", "signs": "agree"}, "rates": {"about": "By transition-state theory, at kT/h over the highest in free energy of the top and the two sides, with no tunnelling, diffusion or count of equivalent paths. Where two fragments meet, a constant is per site, and is to be multiplied by both coverages. The adsorbate's atoms vibrate harmonically on a rigid slab, with imaginary modes and those under 50 cm⁻¹ raised to that, which understates the entropy of what is loosely bound.", "°C": [200, 300, 400], "forward": {"rev-vdW-DF2_zero_point_change_to_the_top_eV": -0.12, "rev-vdW-DF2_prefactor_over_the_top_at_300_°C_per_s": "8.3e+12", "log10_rate_constant_per_s": {"rev-vdW-DF2": [12.2, 12.4, 12.5], "r²SCAN+rVV10": [12.3, 12.5, 12.6], "optB88-vdW": [11.7, 12.0, 12.2], "RPBE": [10.3, 10.8, 11.2], "range": [2.0, 1.7, 1.4], "range_without_RPBE": [0.6, 0.5, 0.4]}}, "backward": {"rev-vdW-DF2_zero_point_change_to_the_top_eV": -0.02, "rev-vdW-DF2_prefactor_over_the_top_at_300_°C_per_s": "1.8e+13", "log10_rate_constant_per_s": {"rev-vdW-DF2": [1.3, 3.4, 4.9], "r²SCAN+rVV10": [0.2, 2.5, 4.2], "optB88-vdW": [1.5, 3.6, 5.1], "RPBE": [1.8, 3.8, 5.3], "range": [1.6, 1.3, 1.1], "range_without_RPBE": [1.3, 1.1, 0.9]}}}, "in_rev-vdW-DF2": {"apart": {"CH3CH2CH2CH*": "C to 3 Ru; H to 1 Ru", "CH3CH2CH2C*": "C to 4 Ru", "H*": "H to 3 Ru"}, "along_the_path": {"before": {"eV_against_the_top_on_the_structures_mesh": -0.02, "parting_C1–H2_Å": 1.27, "bonded": "C to 4 Ru; H to 2 Ru"}, "top": {"eV_against_the_top_on_the_structures_mesh": 0.0, "parting_C1–H2_Å": 1.44, "bonded": "C to 4 Ru; H to 2 Ru"}, "after": {"eV_against_the_top_on_the_structures_mesh": -0.93, "parting_C1–H2_Å": 2.96, "bonded": "C to 4 Ru; H to 2 Ru"}}, "at_the_top": {"bonds_to_the_slab_Å": {"C1–Ru(s)": [2.12, 2.13, 2.33, 2.33], "H2–Ru(s)": [1.83, 1.84]}, "own_bonds_Å": {"C1–C3": 1.53, "C3–C6": 1.54, "C6–C9": 1.52}, "bader_charge_e": -0.49, "bader_charges_e": {"C1": -0.52, "C3": 0.04, "C6": 0.05, "C9": 0.03}, "work_function_eV": {"clean": 5.2, "with_it": 4.49}, "d_band_centre_of_the_bonded_atoms_when_clean_eV": -1.38, "largest_move_of_a_slab_atom_Å": 0.07, "wavenumbers_cm-1": "515i 43 72 86 155 176 240 277 350 378 561 725 819 849 940 970 1033 1038 1058 1195 1229 1287 1308 1325 1369 1376 1401 1419 1424 2744 2903 2917 2941 2953 2970 3017", "structure_Å": "C1 0.00 0.00 1.05; H2 0.03 -1.44 1.13; C3 0.05 0.20 2.57; H4 -0.94 -0.06 2.98; H5 0.19 1.28 2.76; C6 1.13 -0.59 3.34; H7 0.84 -0.57 4.41; H8 1.09 -1.65 3.03; C9 2.55 -0.06 3.21; H10 2.62 1.01 3.45; H11 2.93 -0.18 2.17; H12 3.25 -0.61 3.86; Ru(s) 1.21 1.17 -0.23; Ru(s) 1.23 -1.49 -0.25; Ru(s) -1.43 1.22 0.04; Ru(s) -1.46 -1.52 0.06"}}, "run_times": ["a search for a fragment's poses with the learned potential PET-MAD (68 atoms): 344 s on 16 vCPUs (AMD EPYC).", "a search for a step's saddles with the learned potential PET-MAD (68 atoms): 653 s on 16 vCPUs (AMD EPYC).", "rev-vdW-DF2 search for a saddle and its ends in our DFT code, with the learned potential PET-MAD choosing the steps, 2 runs (68 atoms): 145 to 521 s each on 16 vCPUs (AMD EPYC).", "rev-vdW-DF2 relaxation of a slab in our DFT code (56 atoms): 27 s on 16 vCPUs (AMD EPYC).", "rev-vdW-DF2 single point on a slab in our DFT code, with a search for lower electronic states, 3 runs (56 to 68 atoms): 19 to 386 s each on 16 vCPUs (AMD EPYC).", "r²SCAN+rVV10 single point on a slab in our DFT code, with a search for lower electronic states, 2 runs (56 to 68 atoms): 107 to 748 s each on 16 vCPUs (AMD EPYC, Intel Xeon).", "optB88-vdW single point on a slab in our DFT code, with a search for lower electronic states, 2 runs (56 to 68 atoms): 58 to 68 s each on 16 vCPUs (AMD EPYC, Intel Xeon).", "RPBE single point on a slab in our DFT code, with a search for lower electronic states, 2 runs (56 to 68 atoms): 28 to 29 s each on 16 vCPUs (AMD EPYC).", "searches for saddles and their ends with a learned potential, and not DFT (68 atoms): 6 s on one shared H100.", "rev-vdW-DF2 force constants of an adsorbate by finite differences in our DFT code, 2 runs (68 atoms): 428 to 481 s each on 16 vCPUs (AMD EPYC)."]}